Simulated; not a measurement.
{"formula": "BeZnSi2As4", "space_group": "I-4", "property": "point defect", "of": {"defect": "Li on Zn's site"}, "method": {"name": "DD-RSH-CAM supercell at one k-point, with the atoms held where r²SCAN left them after a search in PBEsol, and corrected for its size", "program": "VASP 6.6.1, with our DFT code for the band gap and the permittivities, and pydefect 0.10.1 for the correction", "known_error": "Four deep acceptors' levels were 0.4 to 1.2 eV deeper than measured."}, "notes": ["Charges from +1 to −1 were calculated, in a supercell of 48 atoms whose images lie 10.2 Å apart. There, at one mean-value k-point, away from Γ, VASP relaxed eight defect structures with PBEsol, and then, with r²SCAN, the best at each charge that the defect held. A relaxation stops, often at its first step in the second functional, once it is predicted to gain under 4 meV more in the first or 8 meV in the second, and that gain is counted. One that runs out of steps may have up to 50 meV left. The size correction (after Kumagai and Oba) uses a static permittivity of 11.5 to 11.7 by axis.", "Only the nearest neighbours are listed, so longer bonds may be left out.", "A shallow level's depth isn't the hybrid's own, since the model takes its mass and permittivity from the study in r²SCAN.", "The remaining notes are on the crystal's structure and ground state.", "The gap in r²SCAN is typically 20 to 30% too narrow, by our tests."], "caution": "Some of these results are doubtful; see the notes after them.", "values": {"host_band_gap_eV": 1.76, "stable_charges": [0, -1], "transition_levels": [{"charges": "0/-1", "above_valence_band_eV": 0.05, "below_conduction_band_eV": 1.71, "kind": "shallow acceptor"}]}, "structure": {"cell": {"a": 5.464, "c": 10.814}, "sites": [["Be", "2a", 0, 0, 0], ["Zn", "2c", 0, 0.5, 0.25], ["Si", "2b", 0, 0, 0.5], ["Si", "2d", 0, 0.5, 0.75], ["As", "8g", 0.2374, 0.248, 0.8802]], "relaxed_in": "r²SCAN", "starting_structure": "a calculated one from the Open Quantum Materials Database"}, "ground_state": {"method": "r²SCAN", "program": "our DFT code", "energy_above_hull_meV_per_atom": 10, "magnetic_order": "none"}, "notes_on_the_results": {"notes": ["VASP then ran DD-RSH-CAM on two of the defect's structures and on the perfect cell, with the atoms held. Those are the states that were stable in r²SCAN or might become so, and the hybrid hasn't tested any other charge. The valence-band top is the perfect cell's highest level, moved by r²SCAN's step from its k-point to the true top, and the gap of 1.8 eV is DD-RSH-CAM's by our DFT code. DD-RSH-CAM's share of exact exchange falls from 100% at short range to 10% at long range, which is the inverse of the crystal's electronic permittivity, and is half way between at 0.4 Å.", "As the Fermi level rises through the gap, the defect's charge goes from 0 to −1. (0/−1) is shallow: no deeper state of its hole was found, and a hydrogen-like model with a calculated band mass of 0.5 free-electron masses binds it by roughly 0.05 eV. No positive state was found to be stable in the gap.", "Counting from the valence-band top, the study from r²SCAN's energies, in HSE06's gap of 1.8 eV, has (0/−1) shallow, about 0.05 eV from the valence-band top by a hydrogen-like model.", "At a charge of −1, it has 4 As at 2.41 Å, where Zn had 4 As at 2.42 Å.", "In DD-RSH-CAM some of the charge is in a band at a charge of 0, so that state is left out.", "These further numbers aren't settled. A state at a charge of 0 isn't counted, since some of the charge is in a band. If it is counted, then by DD-RSH-CAM's own states, at 0 and −1, (0/−1) lies 0.26 eV above the valence-band top. The energy of so spread a hole depends on the cell. At its one k-point, the perfect crystal's highest filled level lies 0.17 eV below the valence-band top, and the hole gains up to 0.18 eV by exchange with itself."]}, "run_times": {"this_property": ["Our DFT code, r²SCAN DFPT permittivity and Born charges with their ground state (8 atoms, 128 k-points, 432-point k-mesh for the density and further k-points of its own for the field's response): 45 s on 16 vCPUs (AMD EPYC).", "Our DFT code, RPA@r²SCAN dielectric matrix at one q-point with its ground state (8 atoms, 4 k-points, 673 empty bands, 150 eV screening cutoff): 11 s on 16 vCPUs (AMD EPYC).", "Our DFT code, DD-RSH-CAM single point (8 atoms, 5×5×5 k-mesh): 71 s on 16 vCPUs (AMD EPYC).", "Our DFT code, DD-RSH-CAM's screened stand-in single point with band energies (8 atoms, 5×5×5 k-mesh, bands at 4 k-points): 2.1 min on 16 vCPUs (AMD EPYC).", "Our DFT code, r²SCAN single point (8 atoms, 75 k-points): 8 s on 4 vCPUs (AMD EPYC).", "Our DFT code, HSE06 single point with band energies (8 atoms, 5×5×5 k-mesh, bands at 4 k-points): 80 s on 16 vCPUs (AMD EPYC).", "Our DFT code, r²SCAN single point with band energies (8 atoms, 128 k-points, bands at 4 k-points): 11 s on 4 vCPUs (AMD EPYC).", "Our DFT code, r²SCAN DFPT Γ-point phonons, permittivity and Born charges with their ground state (8 atoms, 128 k-points, 432-point k-mesh for the density and further k-points of its own for the field's response): 55 s on 16 vCPUs (AMD EPYC).", "pydefect, finite-size charge corrections, 8 runs: 2 to 3 s each on 4 vCPUs (AMD EPYC), summing to 22 s.", "Its runs, timed or not, include those on the perfect crystal, and the semilocal search for the defect's structures."]}}